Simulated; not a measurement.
{"case": "O as an interstitial at the interface of Ge on Si(110)", "method": "The results below are calculated by density functional theory, and not measured. Each follows the name of its functional. The learned potential PET-MAD relaxed 149 starting structures. From its lowest, the roomiest holes and displacements of the best, r²SCAN in our DFT code (PAW, 500 eV, Gaussian smearing of 0.1 eV) relaxed 31 to 0.02 eV/Å on a shifted 3×3 k-mesh, and gave the listed sites' values on 9×6. The cell keeps the clean superlattice's size. HSE06, also in our DFT code, ran on the whole cell at r²SCAN's structures. Its value is its difference from r²SCAN on 3×3, added to r²SCAN's. Taking that on 2×2 instead moves the energies and shifts that are given by up to 0.01 eV. Band edges are the bulk crystal's in the same functional, placed in the cell by the potential at its atoms. For the lower density, only each region's lowest site, and any undistorted rival of a distorted one, were relaxed again by r²SCAN in a wider cell, with spin where they had it and values on 4×4. The meshes leave a change of under about 0.03 eV between the densities unresolved. A site has spin only where a moment is given. Nothing has spin–orbit coupling.", "check_against_measurements": "Eight partition energies, of B, P and As between Si or Ge and SiGe and of Be and Zn at junctions on GaAs and InP, were compared with values worked out from measured concentrations, after scaling to the measured alloy where that differed. r²SCAN had the preferred side right in all eight and missed them by 0.05 eV (root mean square), and HSE06 by 0.07 eV, against 0.12 eV for guessing no preference. Arsenic was tested only against Ge, and the values on Si are means over two ordered alloys, of which that with 25% Ge gave P no preference. No measurement tested the segregation energies to the interface itself, the shifts, the offsets, any interstitial, any other dopant or host, or any other sort of junction.", "numerical_checks": "In 13 cases at such junctions, r²SCAN single points in VASP came within 0.02 eV of our DFT code's for one segregation energy each and any shift, and a finer k-mesh moved those by up to 0.02 eV. A longer search found no lower site for that energy. In eight more, with Li, Na, Cu, Br, Tl, Pb, Sc and Cd, r²SCAN in VASP came within 0.03 eV.", "limits": "This is one ordered interface at 0 K, with one dopant atom in each cell. It has no steps, dislocations, vacancies, clusters or second phases, which can dominate a real sample, and nothing tests whether so much of the dopant would dissolve.", "interface": "Calculated figures here are r²SCAN's, unless another method is named. The cell is a coherent (110) superlattice of 27 Å of Si and 29 Å of Ge, in the diamond structure, at r²SCAN's lattice constant of Si (a = 5.444 Å). The Ge is compressed by 4.1% in the plane. In r²SCAN the clean cell has a gap of only 0.04 eV on a k-mesh through Γ, so a small shift of the bands can move charge between the layers. The strained Ge's own valence and conduction bands overlap slightly in r²SCAN. The atoms and the period were relaxed in r²SCAN from the ideal lattice's sites. No intermixed or stepped interface was tried, and there are no dislocations.", "definitions": "The segregation energy is that of the cell with O on the lowest site found at the interface, less that with it on the lowest found in one side's interior, both as an interstitial. It is negative where the dopant prefers the interface, which reaches from about 3.9 Å under the boundary to 4.1 Å over it. The boundary is the height at which Si, below, meets Ge. The energies in sites count from that lowest site at the interface. Every cell is neutral and has one dopant, so in an interior too the dopants form a sheet. Its carriers can pass to the other side, 1 to 2 nm away, so that reference isn't a bulk crystal's at a set Fermi level. The shift is the rise that the dopant gives to the bands of Ge against those of Si, from the electrostatic potential at each side's deep atoms, followed along its slope to the boundary. Only one of the cell's two interfaces is doped. An offset is the edge of Ge less that of Si. O was also tried in place of Ge or Si, with DFT only where the potential put that near the lowest. Sites that replace different atoms are compared at the chemical potentials that the crystals Si and Ge set.", "dopant_density_in_1e14_per_cm2": 1.59, "segregation_energy_eV": {"from the interior of Si": {"r2SCAN": -0.03, "HSE06": -0.03}, "from the interior of Ge": {"r2SCAN": -1.59, "HSE06": -1.6}}, "band_offset_shift_eV": {"r2SCAN": 0.0, "HSE06": 0.01}, "lowest_site_at_the_interface": {"relaxed_in": "r2SCAN", "place": "the interface", "sort": "as an interstitial", "height_over_the_boundary_A": -1.8, "neighbours": "2 Si at 1.62 Å"}, "partition_energy_eV": {"inside Ge less inside Si": {"r2SCAN": 1.56, "HSE06": 1.57}}, "band_offsets_eV": {"r2SCAN": {"clean": {"valence": 0.85, "conduction": 0.02}, "doped": {"valence": 0.85, "conduction": 0.02}}, "HSE06": {"clean": {"valence": 0.9, "conduction": -0.02}, "doped": {"valence": 0.91, "conduction": -0.01}}}, "at_a_lower_density_in_r2SCAN": {"dopant_density_in_1e14_per_cm2": 0.8, "segregation_energy_eV": {"from the interior of Si": -0.04, "from the interior of Ge": -1.58}, "band_offset_shift_eV": 0.0, "neighbours_at_the_interface": "2 Si at 1.62 Å"}, "sites": [{"relaxed_in": "r2SCAN", "place": "the interior of Si", "sort": "as an interstitial", "height_over_the_boundary_A": -15.4, "neighbours": "2 Si at 1.61 Å", "counts_as_the_interface": false, "energy_eV": {"r2SCAN": 0.03, "HSE06": 0.03}}, {"relaxed_in": "r2SCAN", "place": "the interior of Si", "sort": "as an interstitial", "height_over_the_boundary_A": -13.5, "neighbours": "2 Si at 1.61 Å", "counts_as_the_interface": false, "energy_eV": {"r2SCAN": 0.03}}, {"relaxed_in": "r2SCAN", "place": "the interface", "sort": "as an interstitial", "height_over_the_boundary_A": -2.9, "neighbours": "2 Si at 1.62 Å", "counts_as_the_interface": true, "energy_eV": {"r2SCAN": 0.31}, "band_offset_shift_eV": {"r2SCAN": -0.02}}, {"relaxed_in": "r2SCAN", "place": "the interface", "sort": "as an interstitial", "height_over_the_boundary_A": -1.8, "neighbours": "2 Si at 1.62 Å", "counts_as_the_interface": true, "energy_eV": {"r2SCAN": 0.0, "HSE06": 0.0}, "band_offset_shift_eV": {"r2SCAN": 0.0, "HSE06": 0.01}}, {"relaxed_in": "r2SCAN", "place": "the interface", "sort": "as an interstitial", "height_over_the_boundary_A": -1.2, "neighbours": "2 Si at 1.62 Å", "counts_as_the_interface": true, "energy_eV": {"r2SCAN": 0.32}, "band_offset_shift_eV": {"r2SCAN": -0.03}}, {"relaxed_in": "r2SCAN", "place": "the interface", "sort": "as an interstitial", "height_over_the_boundary_A": -1.1, "neighbours": "2 Si at 1.62 to 1.63 Å", "counts_as_the_interface": true, "energy_eV": {"r2SCAN": 0.4}, "band_offset_shift_eV": {"r2SCAN": -0.02}}, {"relaxed_in": "r2SCAN", "place": "the interior of Ge", "sort": "as an interstitial", "height_over_the_boundary_A": 14.0, "neighbours": "2 Ge at 1.77 Å", "counts_as_the_interface": false, "energy_eV": {"r2SCAN": 1.59}}, {"relaxed_in": "r2SCAN", "place": "the interior of Ge", "sort": "as an interstitial", "height_over_the_boundary_A": 14.6, "neighbours": "2 Ge at 1.77 Å", "counts_as_the_interface": false, "energy_eV": {"r2SCAN": 1.59, "HSE06": 1.6}}], "change_in_an_electrons_potential_energy": {"about": "In r²SCAN, with the dopant on that lowest site: the median over the other atoms in slices of 4 Å, against the deep atoms of Si.", "height_over_the_boundary_A": [-25, -21, -17, -13, -10, -6, -2, 2, 6, 10, 14, 18, 23, 27], "eV": [0.0, 0.0, 0.0, 0.0, 0.0, 0.0, -0.07, 0.0, 0.0, 0.0, 0.0, 0.0, 0.0, 0.0]}, "structures": {"about": "Cartesian positions in Å, both relaxed in r²SCAN. The doped one has the lowest site at the interface, and began from PET-MAD's relaxed structure. Atoms count from 1.", "cell": [[6.668, 0.0, 0.0], [0.0, 9.4299, 0.0], [0.0, 0.0, 55.6069]], "boundary_z": 26.69, "clean": ["Si -0.008 0.008 0.714", "Si 2.214 3.151 0.714", "Si 4.436 6.295 0.714", "Si 4.455 8.639 0.714", "Si 0.010 2.352 0.714", "Si 2.232 5.495 0.714", "Si 1.113 8.643 2.623", "Si 3.336 2.357 2.623", "Si 5.559 5.500 2.623", "Si 3.331 0.003 2.623", "Si 5.554 3.147 2.623", "Si 1.109 6.290 2.623", "Si 4.445 8.645 4.545", "Si -0.001 2.358 4.545", "Si 2.222 5.502 4.545", "Si -0.001 0.001 4.545", "Si 2.222 3.145 4.545", "Si 4.444 6.288 4.545", "Si 3.334 0.001 6.469", "Si 5.557 3.144 6.469", "Si 1.111 6.287 6.470", "Si 1.111 8.645 6.469", "Si 3.333 2.359 6.469", "Si 5.556 5.502 6.469", "Si -0.001 0.000 8.394", "Si 2.222 3.144 8.394", "Si 4.445 6.287 8.394", "Si 4.444 8.645 8.394", "Si -0.001 2.358 8.394", "Si 2.222 5.501 8.394", "Si 1.110 8.644 10.318", "Si 3.333 2.358 10.318", "Si 5.556 5.501 10.318", "Si 3.333 0.000 10.319", "Si 5.556 3.143 10.319", "Si 1.111 6.287 10.319", "Si 4.444 8.644 12.243", "Si -0.001 2.357 12.243", "Si 2.222 5.501 12.243", "Si 0.000 0.000 12.243", "Si 2.223 3.144 12.243", "Si 4.445 6.287 12.243", "Si 3.333 0.000 14.168", "Si 5.556 3.143 14.168", "Si 1.110 6.286 14.168", "Si 1.110 8.644 14.168", "Si 3.332 2.357 14.168", "Si 5.555 5.501 14.168", "Si -0.001 0.000 16.092", "Si 2.222 3.143 16.092", "Si 4.445 6.287 16.092", "Si 4.444 8.644 16.092", "Si -0.001 2.357 16.092", "Si 2.222 5.501 16.092", "Si 1.110 8.644 18.017", "Si 3.333 2.357 18.017", "Si 5.555 5.500 18.017", "Si 3.333 0.000 18.017", "Si 5.556 3.143 18.016", "Si 1.111 6.286 18.017", "Si 4.444 8.644 19.941", "Si -0.001 2.357 19.941", "Si 2.221 5.500 19.941", "Si -0.001 -0.001 19.941", "Si 2.222 3.143 19.941", "Si 4.444 6.286 19.941", "Si 3.334 0.000 21.865", "Si 5.556 3.143 21.866", "Si 1.110 6.287 21.866", "Si 1.111 8.644 21.865", "Si 3.334 2.357 21.865", "Si 5.556 5.500 21.865", "Si -0.004 0.001 23.787", "Si 2.219 3.144 23.787", "Si 4.442 6.288 23.787", "Si 4.447 8.641 23.787", "Si 0.001 2.354 23.787", "Si 2.224 5.498 23.788", "Si 1.119 8.637 25.697", "Si 3.342 2.350 25.696", "Si 5.565 5.492 25.696", "Si 3.324 0.006 25.696", "Si 5.546 3.148 25.696", "Si 1.101 6.293 25.696", "Ge 4.414 8.664 27.679", "Ge -0.031 2.378 27.678", "Ge 2.192 5.520 27.678", "Ge 0.029 -0.022 27.678", "Ge 2.251 3.121 27.678", "Ge 4.474 6.265 27.678", "Ge 3.356 -0.017 29.737", "Ge 5.579 3.126 29.737", "Ge 1.133 6.270 29.737", "Ge 1.086 8.660 29.737", "Ge 3.309 2.374 29.737", "Ge 5.531 5.516 29.737", "Ge 0.020 -0.015 31.788", "Ge 2.242 3.128 31.788", "Ge 4.465 6.271 31.787", "Ge 4.422 8.659 31.788", "Ge -0.024 2.372 31.788", "Ge 2.199 5.515 31.788", "Ge 1.089 8.659 33.836", "Ge 3.311 2.373 33.836", "Ge 5.534 5.515 33.836", "Ge 3.354 -0.014 33.837", "Ge 5.576 3.128 33.837", "Ge 1.131 6.272 33.836", "Ge 4.422 8.659 35.885", "Ge -0.023 2.372 35.886", "Ge 2.199 5.515 35.885", "Ge 0.019 -0.015 35.885", "Ge 2.242 3.128 35.885", "Ge 4.465 6.272 35.885", "Ge 3.354 -0.015 37.935", "Ge 5.577 3.128 37.935", "Ge 1.131 6.272 37.934", "Ge 1.089 8.659 37.934", "Ge 3.311 2.372 37.935", "Ge 5.533 5.516 37.934", "Ge 0.020 -0.015 39.984", "Ge 2.243 3.128 39.984", "Ge 4.465 6.272 39.984", "Ge 4.423 8.659 39.984", "Ge -0.023 2.372 39.984", "Ge 2.199 5.515 39.984", "Ge 1.089 8.659 42.033", "Ge 3.311 2.372 42.033", "Ge 5.534 5.515 42.033", "Ge 3.354 -0.015 42.033", "Ge 5.577 3.128 42.033", "Ge 1.131 6.272 42.033", "Ge 4.423 8.659 44.082", "Ge -0.022 2.372 44.082", "Ge 2.200 5.516 44.082", "Ge 0.021 -0.015 44.083", "Ge 2.243 3.128 44.082", "Ge 4.466 6.272 44.082", "Ge 3.355 -0.015 46.131", "Ge 5.578 3.128 46.132", "Ge 1.132 6.272 46.132", "Ge 1.090 8.659 46.132", "Ge 3.312 2.372 46.131", "Ge 5.534 5.515 46.131", "Ge 0.022 -0.014 48.181", "Ge 2.244 3.128 48.180", "Ge 4.466 6.272 48.180", "Ge 4.424 8.659 48.180", "Ge -0.021 2.373 48.180", "Ge 2.201 5.516 48.180", "Ge 1.091 8.659 50.229", "Ge 3.313 2.373 50.229", "Ge 5.535 5.516 50.229", "Ge 3.356 -0.015 50.229", "Ge 5.579 3.128 50.229", "Ge 1.133 6.271 50.229", "Ge 4.422 8.661 52.279", "Ge -0.023 2.374 52.279", "Ge 2.199 5.518 52.279", "Ge 0.024 -0.016 52.279", "Ge 2.247 3.127 52.279", "Ge 4.469 6.270 52.279", "Ge 3.365 -0.020 54.339", "Ge 5.587 3.122 54.339", "Ge 1.142 6.266 54.339", "Ge 1.082 8.665 54.339", "Ge 3.305 2.379 54.339", "Ge 5.527 5.522 54.339"], "doped": ["Si 0.021 -0.006 0.620", "Si 2.243 3.137 0.620", "Si 4.466 6.280 0.619", "Si 4.486 8.623 0.617", "Si 0.041 2.336 0.618", "Si 2.264 5.480 0.617", "Si 1.151 8.623 2.520", "Si 3.374 2.337 2.521", "Si 5.596 5.480 2.521", "Si 3.367 -0.015 2.523", "Si 5.590 3.128 2.524", "Si 1.144 6.271 2.524", "Si 4.488 8.621 4.436", "Si 0.043 2.334 4.438", "Si 2.265 5.477 4.438", "Si 0.041 -0.022 4.440", "Si 2.264 3.122 4.441", "Si 4.486 6.265 4.440", "Si 3.381 -0.026 6.357", "Si 5.604 3.117 6.361", "Si 1.159 6.260 6.360", "Si 1.160 8.617 6.356", "Si 3.382 2.330 6.359", "Si 5.605 5.473 6.357", "Si 0.054 -0.031 8.278", "Si 2.276 3.113 8.282", "Si 4.498 6.256 8.279", "Si 4.500 8.612 8.273", "Si 0.054 2.326 8.278", "Si 2.277 5.469 8.278", "Si 1.172 8.608 10.194", "Si 3.393 2.322 10.200", "Si 5.616 5.464 10.196", "Si 3.393 -0.035 10.193", "Si 5.615 3.108 10.201", "Si 1.170 6.251 10.200", "Si 4.513 8.604 12.106", "Si 0.065 2.317 12.120", "Si 2.288 5.461 12.118", "Si 0.066 -0.040 12.116", "Si 2.287 3.104 12.124", "Si 4.510 6.247 12.117", "Si 3.407 -0.043 14.024", "Si 5.626 3.099 14.043", "Si 1.181 6.243 14.041", "Si 1.186 8.599 14.032", "Si 3.403 2.313 14.044", "Si 5.628 5.456 14.034", "Si 0.082 -0.048 15.954", "Si 2.296 3.096 15.970", "Si 4.520 6.239 15.954", "Si 4.529 8.596 15.932", "Si 0.073 2.309 15.963", "Si 2.298 5.451 15.960", "Si 1.208 8.587 17.867", "Si 3.408 2.308 17.896", "Si 5.636 5.447 17.871", "Si 3.425 -0.049 17.845", "Si 5.631 3.090 17.888", "Si 1.191 6.232 17.884", "Si 4.558 8.591 19.740", "Si 0.078 2.287 19.805", "Si 2.303 5.449 19.810", "Si 0.109 -0.061 19.788", "Si 2.294 3.092 19.828", "Si 4.526 6.232 19.788", "Si 3.454 -0.040 21.638", "Si 5.626 3.061 21.722", "Si 1.191 6.240 21.732", "Si 1.254 8.596 21.703", "Si 3.388 2.319 21.771", "Si 5.657 5.396 21.677", "Si 0.149 -0.021 23.608", "Si 2.240 3.129 23.705", "Si 4.542 6.163 23.572", "Si 4.687 8.481 23.400", "Si 0.019 2.333 23.694", "Si 2.279 5.492 23.682", "Si 0.992 8.655 25.683", "Si 3.298 2.437 25.694", "Si 5.587 5.510 25.584", "Si 3.116 0.134 25.970", "Si 5.538 3.153 25.621", "Si 1.129 6.310 25.608", "Ge 4.290 8.714 27.835", "Ge -0.069 2.413 27.630", "Ge 2.168 5.585 27.637", "Ge -0.104 0.015 27.661", "Ge 2.202 3.196 27.668", "Ge 4.457 6.316 27.583", "Ge 3.262 0.030 29.855", "Ge 5.538 3.167 29.691", "Ge 1.098 6.326 29.694", "Ge 0.999 8.711 29.716", "Ge 3.266 2.418 29.717", "Ge 5.499 5.559 29.660", "Ge -0.049 0.029 31.771", "Ge 2.200 3.176 31.759", "Ge 4.435 6.302 31.731", "Ge 4.365 8.687 31.846", "Ge -0.065 2.416 31.747", "Ge 2.164 5.562 31.745", "Ge 1.039 8.697 33.808", "Ge 3.275 2.410 33.802", "Ge 5.502 5.547 33.784", "Ge 3.300 0.023 33.864", "Ge 5.541 3.162 33.799", "Ge 1.097 6.311 33.795", "Ge 4.387 8.686 35.884", "Ge -0.053 2.403 35.843", "Ge 2.170 5.549 35.841", "Ge -0.020 0.017 35.857", "Ge 2.210 3.163 35.848", "Ge 4.437 6.301 35.837", "Ge 3.322 0.013 37.919", "Ge 5.551 3.155 37.891", "Ge 1.106 6.300 37.889", "Ge 1.060 8.685 37.896", "Ge 3.286 2.400 37.890", "Ge 5.510 5.541 37.883", "Ge -0.003 0.008 39.941", "Ge 2.222 3.152 39.936", "Ge 4.446 6.293 39.932", "Ge 4.403 8.679 39.950", "Ge -0.041 2.394 39.933", "Ge 2.181 5.538 39.932", "Ge 1.075 8.676 41.981", "Ge 3.299 2.390 41.978", "Ge 5.522 5.532 41.975", "Ge 3.338 0.004 41.991", "Ge 5.563 3.146 41.980", "Ge 1.118 6.290 41.979", "Ge 4.416 8.671 44.028", "Ge -0.029 2.385 44.021", "Ge 2.194 5.528 44.020", "Ge 0.011 -0.001 44.026", "Ge 2.235 3.143 44.024", "Ge 4.458 6.285 44.022", "Ge 3.352 -0.005 46.071", "Ge 5.575 3.138 46.067", "Ge 1.130 6.281 46.066", "Ge 1.089 8.667 46.066", "Ge 3.312 2.381 46.064", "Ge 5.534 5.524 46.063", "Ge 0.025 -0.010 48.111", "Ge 2.248 3.133 48.110", "Ge 4.470 6.276 48.109", "Ge 4.430 8.662 48.110", "Ge -0.016 2.376 48.107", "Ge 2.207 5.519 48.107", "Ge 1.102 8.658 50.150", "Ge 3.325 2.372 50.150", "Ge 5.547 5.515 50.149", "Ge 3.366 -0.015 50.154", "Ge 5.589 3.129 50.153", "Ge 1.143 6.272 50.152", "Ge 4.440 8.655 52.195", "Ge -0.005 2.369 52.194", "Ge 2.218 5.512 52.194", "Ge 0.040 -0.021 52.197", "Ge 2.263 3.123 52.197", "Ge 4.486 6.266 52.196", "Ge 3.387 -0.030 54.251", "Ge 5.610 3.114 54.251", "Ge 1.165 6.257 54.250", "Ge 1.107 8.655 54.247", "Ge 3.330 2.368 54.248", "Ge 5.552 5.512 54.247", "O 4.029 8.872 24.827"]}, "run_times": ["r²SCAN relaxation in our DFT code, 32 runs (168 to 169 atoms): 146 to 1,044 s each on 16 vCPUs (AMD EPYC).", "search of the dopant's sites with the learned potential PET-MAD (168 atoms): 561 s on 16 vCPUs (AMD EPYC).", "r²SCAN single point in our DFT code, 17 runs (2 to 169 atoms): 10 to 323 s each on 16 vCPUs (AMD EPYC).", "r²SCAN single point in our DFT code, 13 runs (168 to 337 atoms): 218 to 1,150 s each on 32 vCPUs (AMD EPYC).", "HSE06 single point in our DFT code, 4 runs (168 to 169 atoms): 187 to 442 s each on 60 vCPUs (AMD EPYC, Intel Xeon).", "HSE06 single point in our DFT code, 4 runs (168 to 169 atoms): 98 to 122 s each on 32 vCPUs (AMD EPYC).", "r²SCAN relaxation in our DFT code, 4 runs (336 to 337 atoms): 156 to 652 s each on 32 vCPUs (AMD EPYC).", "r²SCAN band edges of a bulk crystal in our DFT code, 4 runs (2 atoms): 4 to 11 s each on 16 vCPUs (AMD EPYC).", "HSE06 band edges of a bulk crystal in our DFT code, 2 runs (2 atoms): 6 to 9 s each on 16 vCPUs (AMD EPYC)."]}